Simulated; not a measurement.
{"formula": "C7H6AgNO2", "space_group": "Pna2_1", "property": "one free layer's structure and bands, and the energy to peel it off the crystal", "method": {"name": "r²SCAN+rVV10, with HSE06 for the gap that is marked so", "program": "dft", "known_error": "In our tests its exfoliation energies lay within the wide scatter of measurements for three crystals and 35% under the one measurement for a fourth, the gaps of 11 monolayers were on average a fifth narrower than tunnelling spectra give on a substrate (which itself narrows them), and the ionisation energies of three dichalcogenides were within 0.15 eV of the usual values on a substrate, so that with the narrow gaps their affinities came out 0.4 to 0.6 eV too large, while wide-gap BN's ionisation energy was 1.5 eV too small. Those tests were all without HSE06."}, "notes": ["The layer's values leave out spin–orbit coupling.", "The shortest contact between the crystal's layers is H–H.", "The layer was relaxed with about 14 Å of vacuum between its images, keeping its symmetry, and wasn't tested for distortions or unstable vibrations. Its cell is converged to about 0.3% by its stress, with any steps made between relaxations in fixed cells.", "The space group and the ground state are the bulk crystal's, as are the sizes of the errors in the later notes, though their warnings about the method hold for the layer too.", "The remaining notes are on the crystal's structure and ground state.", "r²SCAN+rVV10 puts Cu's and Ag's filled d levels too high, so such a compound's gap is typically 0.6 to 1.1 eV too narrow, and can close."], "caution": "Some of these results are doubtful; see the notes after them.", "values": {"exfoliation_energy_meV_per_Å2": 11.8, "exfoliation_energy_meV_per_atom": 10, "layer_band_gap_eV": 2.75, "layer_gap_is_direct": true, "layer_valence_top_at": "Γ", "layer_conduction_bottom_at": "Γ", "layer_band_gap_hse06_eV": 3.76, "layer_ionisation_energy_eV": 4.62, "layer_electron_affinity_eV": 1.87, "layer_magnetic_order": "none", "layer_thickness_between_outermost_nuclei_Å": 11.33, "layer_strain_when_freed_percent": {"least": -1.9, "greatest": 1.4}, "layer_spacing_in_the_crystal_Å": 11.83, "shortest_contact_between_layers_Å": 2.36}, "structure": {"free_layer": {"layer_group_in_its_standard_setting": "p11a", "cell": {"a": 4.767, "b": 5.913, "gamma": 89.36}, "columns": ["element", "x", "y", "height_Å"], "atoms": [["Ag", 0.0144, 0.0027, -0.383], ["Ag", 0.0144, 0.5027, 0.383], ["C", 0.1144, 0.4711, -4.858], ["C", 0.9882, 0.6834, -4.716], ["C", 0.3166, 0.4023, -3.949], ["C", 0.0662, 0.8244, -3.678], ["C", 0.3976, 0.54, -2.883], ["C", 0.2709, 0.7553, -2.762], ["C", 0.6189, 0.4513, -1.947], ["C", 0.6189, 0.9513, 1.947], ["C", 0.2709, 0.2553, 2.762], ["C", 0.3976, 0.04, 2.883], ["C", 0.0662, 0.3244, 3.678], ["C", 0.3166, 0.9023, 3.949], ["C", 0.9882, 0.1834, 4.716], ["C", 0.1144, 0.9711, 4.858], ["O", 0.7238, 0.2606, -2.145], ["O", 0.685, 0.5796, -0.96], ["O", 0.685, 0.0796, 0.96], ["O", 0.7238, 0.7606, 2.145], ["N", 0.3453, 0.9067, -1.717], ["N", 0.3453, 0.4067, 1.717], ["H", 0.0534, 0.3599, -5.666], ["H", 0.8257, 0.7382, -5.406], ["H", 0.4196, 0.2391, -4.055], ["H", 0.966, 0.9886, -3.538], ["H", 0.4279, 0.0536, -2.084], ["H", 0.4997, 0.8295, -1.16], ["H", 0.4997, 0.3295, 1.16], ["H", 0.4279, 0.5536, 2.084], ["H", 0.966, 0.4885, 3.538], ["H", 0.4196, 0.739, 4.055], ["H", 0.8257, 0.2382, 5.406], ["H", 0.0534, 0.8599, 5.666]], "relaxed_in": "r²SCAN+rVV10"}, "bulk_crystal": {"cell": {"a": 5.838, "b": 23.654, "c": 4.854}, "sites": [["Ag", "4a", 0.2099, 0.2329, 0.025], ["C", "4a", 0.015, 0.0958, 0.0796], ["C", "4a", 0.0478, 0.8656, 0.7838], ["C", "4a", 0.0928, 0.4144, 0.3336], ["C", "4a", 0.1327, 0.9474, 0.5035], ["C", "4a", 0.1541, 0.3309, 0.6346], ["C", "4a", 0.1547, 0.4527, 0.1314], ["C", "4a", 0.237, 0.3702, 0.413], ["O", "4a", 0.036, 0.6603, 0.2424], ["O", "4a", 0.2145, 0.7893, 0.1972], ["N", "4a", 0.109, 0.1782, 0.3551], ["H", "4a", 0.0338, 0.2023, 0.5058], ["H", "4a", 0.0704, 0.5815, 0.9383], ["H", "4a", 0.0374, 0.486, 0.0723], ["H", "4a", 0.0821, 0.9767, 0.3428], ["H", "4a", 0.1795, 0.1011, 0.9782], ["H", "4a", 0.2567, 0.1622, 0.4386]], "relaxed_in": "r²SCAN+rVV10", "starting_structure": "a measured one from the Crystallography Open Database"}}, "ground_state": {"method": "r²SCAN+rVV10", "program": "dft", "energy_above_hull_meV_per_atom": 203, "magnetic_order": "none"}, "notes_on_the_results": {"notes": ["Where the edges lie is less sure than the gap, since other valleys may come close.", "In HSE06, by the DFT code, at the same positions and without spin–orbit coupling, the layer's gap is 3.76 eV, direct or nearly so. The crystal's gap in HSE06 is 3.69 eV."]}, "run_times": {"this_property": ["r²SCAN+rVV10 single point, 12 runs: from 9 s (34 atoms, 20 k-points, cell with vacuum) to 75 s (68 atoms, 40 k-points) on 16 vCPUs, summing to 6.0 min.", "r²SCAN+rVV10 relaxation in a fixed cell, 8 runs: from 14 s (34 atoms, 20 k-points, cell with vacuum, 7 steps) to 2.2 min (68 atoms, 40 k-points, 7 steps) on 16 vCPUs, summing to 5.8 min.", "r²SCAN+rVV10 single point with band energies, 2 runs (34 atoms, 20 k-points, cell with vacuum): 15 s (bands at 20 k-points) and 22 s (bands at 62 k-points) on 16 vCPUs (AMD EPYC).", "HSE06 single point with band energies, 2 runs: 40 s (68 atoms, 18 k-points, bands at 2 k-points) and 41 s (34 atoms, 15 k-points, bands at 3 k-points, cell with vacuum) on 32 vCPUs.", "Together these used 4.0 vCPU-hours."]}}